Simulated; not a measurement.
{"formula": "SiS2", "space_group": "I-42d", "property": "point defect", "of": {"defect": "interstitial H"}, "method": {"name": "HSE06 supercell at one k-point, with the atoms held where r²SCAN left them after a search in PBEsol, and corrected for its size", "program": "VASP 6.6.1, with our DFT code for the band gap and the permittivities, and pydefect 0.10.1 for the correction", "known_error": "Hydrogen's levels were 0.09 eV from measured ones on average in eight semiconductors, though in wide gaps it came out deep where a shallow state is also seen."}, "notes": ["Charges from +1 to −1 were calculated, in a supercell of 48 atoms whose images lie 11.1 Å apart. There, at one mean-value k-point, away from Γ, VASP relaxed eleven defect structures with PBEsol, and then, with r²SCAN, the best at each charge that the defect held. A relaxation stops, often at its first step in the second functional, once it is predicted to gain under 4 meV more in the first or 8 meV in the second, and that gain is counted. One that runs out of steps may have up to 50 meV left. The size correction (after Kumagai and Oba) uses a static permittivity of 6.7 to 7.7 by axis.", "Only the nearest neighbours are listed, so longer bonds may be left out.", "The remaining notes are on the crystal's structure and ground state.", "The measured crystal that matches it was made under high pressure, and may be only metastable at normal pressure.", "A real form can lie above another if it is made at high pressure or temperature. DFT can also misrank two forms, as r²SCAN puts rutile above anatase, and hcp Co above bcc.", "The gap in r²SCAN is typically 20 to 30% too narrow, by our tests."], "caution": "Some of these results are doubtful; see the notes after them.", "values": {"host_band_gap_eV": 4.2, "stable_charges": [1, -1], "transition_levels": [{"charges": "+1/-1", "above_valence_band_eV": 2.61, "below_conduction_band_eV": 1.59}]}, "structure": {"cell": {"a": 5.553, "c": 8.7}, "sites": [["Si", "4a", 0, 0, 0], ["S", "8d", 0.2177, 0.25, 0.125]], "relaxed_in": "r²SCAN", "starting_structure": "a measured one from the Crystallography Open Database"}, "ground_state": {"method": "r²SCAN", "program": "our DFT code", "energy_above_hull_meV_per_atom": 22, "magnetic_order": "none"}, "notes_on_the_results": {"notes": ["VASP then ran HSE06 on three of the defect's structures and on the perfect cell, with the atoms held. Those are the states that were stable in r²SCAN or might become so, and the hybrid hasn't tested any other charge. The valence-band top is the perfect cell's highest level, moved by r²SCAN's step from its k-point to the true top, and the gap of 4.2 eV is HSE06's by our DFT code.", "As the Fermi level rises through the gap, the defect's charge goes from +1 to −1. (+1/−1) lies 2.61 eV above the valence-band top and 1.59 eV below the conduction-band bottom. It takes more than one electron at once (negative U), and there the charge 0 lies 0.80 eV higher.", "Counting from the valence-band top, the study from r²SCAN's energies, in the same gap, has (+1/−1) at 2.59 eV.", "At a charge of +1, it has 1 S at 1.35 Å. At a charge of −1, it has 1 Si at 1.47 Å.", "HSE06 often makes so wide a gap too narrow, by a few tenths of an eV or, in the widest, by over 2 eV, so levels may lie further from one edge or both than is given, and one just inside the true gap may be missed.", "The remaining notes are on the crystal's structure and ground state.", "The crystal lies 22 meV per atom above another structure of this formula, one built by analogy with a form of GeS₂, in space group P2_1/c, whose strongest bonds, judged by their lengths, form layers."]}, "run_times": {"this_property": ["Our DFT code, r²SCAN single point (6 atoms, 75 k-points): 5 s on 4 vCPUs (AMD EPYC).", "Our DFT code, HSE06 single point with band energies (6 atoms, 75 k-points, bands at 2 k-points): 17 s on 16 vCPUs (AMD EPYC).", "Our DFT code, r²SCAN single point with band energies (6 atoms, 128 k-points, bands at 4 k-points): 5 s on 4 vCPUs (AMD EPYC).", "Our DFT code, r²SCAN DFPT Γ-point phonons, permittivity and Born charges with their ground state (6 atoms, 75 k-points, further k-points of its own for the field's response): 19 s on 4 vCPUs (AMD EPYC).", "pydefect, finite-size charge corrections, 13 runs: 2 to 3 s each on 4 vCPUs (Intel Xeon), summing to 27 s.", "Its runs, timed or not, include those on the perfect crystal, and the semilocal search for the defect's structures."]}}